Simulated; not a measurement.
{"formula": "La2ScSn", "space_group": "P4/mmm", "property": "optical response and colour of a metal", "method": {"name": "r²SCAN", "program": "dft", "known_error": "In our tests on 21 metals, its reflectance near 633 nm missed the measured one by 4 percentage points in the median, but by 19 to 28 in copper, TiN and AuAl₂, and in an earlier test by 38 in VN."}, "notes": ["The spectrum is that of independent particles, without local fields or spin–orbit coupling. The free electrons' damping isn't calculated, but taken as 0.1 eV. The transitions between bands are smeared by 0.1 eV, and their lifetimes, which would smooth peaks and dips, are left out.", "A reflectance is a flat surface's at normal incidence, and the colour is that of its mirror reflection in daylight. They and ε are means over polarisations. The film is free-standing and has that mean ε, and the sunlight is AM1.5G. The sphere is far smaller than the wavelength, and a value for a range is a mean over photon energy. The dip is the lowest clear local minimum from 390 to 750 nm, and its place is only rough.", "These are the figures of the magnetic order that is given, and can change much with that order. The plasma energy and colour can be far off if the moments are false. r²SCAN misplaces the f levels of La, so the transitions from or to them are unreliable.", "The lowest plasmon is taken as the first energy at which ε₁ rises through zero with an ε₂ under 2, or under 5 if that zero is sharp. The strongest peak of energy loss can lie far higher. Over 8 eV ε₁ often grazes zero, so the plasmon can be many eV wide, and another zero could have counted. Its energy hasn't been tested against measurement."], "caution": "The crystal's structure or ground state is in some doubt; see the notes after the results.", "values": {"unscreened_plasma_energy_of_free_electrons_eV": 2.89, "least_unscreened_plasma_energy_over_polarisations_eV": 2.32, "polarisation_of_plasmon_and_onset": "across c", "lowest_plasmon_eV": 12.31, "interband_onset_eV": null, "reflectance_percent": {"450 nm": 46, "550 nm": 55, "633 nm": 57, "650 nm": 57}, "permittivity_at_633_nm": {"ε1": -4.0, "ε2": 19}, "dip_in_reflectance": {"wavelength_nm": 420, "reflectance_percent": 43}, "interband_ε2": {"0.5 eV": 94, "0.75 eV": 42, "1 eV": 30, "1.25 eV": 30, "1.5 eV": 23, "2 eV": 19, "3 eV": 12, "5 eV": 7.7}, "plasmonic_quality_−ε1/ε2_at_633_nm": 0.21, "colour_CIELAB": {"L*": 79, "a*": -1, "b*": 9, "C*": 10}, "sunlight_absorbed_by_an_opaque_piece_percent": 42, "daylight_through_a_10_nm_film_percent": 28, "width_of_hyperbolic_range_eV": 0.0, "absorption_of_a_small_sphere_in_water_um2_per_um3": {"400 to 700 nm": 18, "700 to 1350 nm": 5.7}, "mean_interband_ε2_from_800_to_2500_nm": 39}, "structure": {"cell": {"a": 4.823, "c": 5.022}, "sites": [["La", "2e", 0, 0.5, 0.5], ["Sc", "1a", 0, 0, 0], ["Sn", "1c", 0.5, 0.5, 0]], "relaxed_in": "r²SCAN", "starting_structure": "a calculated one from the Alexandria database"}, "ground_state": {"method": "r²SCAN", "program": "dft", "energy_above_hull_meV_per_atom": 113, "magnetic_order": "antiferromagnetic", "kind_of_order_is_decided_in_this_method": false}, "notes_on_the_results": {"notes": ["The free electrons' plasma energy is 2.89 eV (3.1 across c and 2.3 along c). The plasmon is given for light polarised across c, where the crystal conducts best. That polarisation's ε₁ first rises through zero at 2.85 eV, but with an ε₂ of 9.9 that is too damped to count as a plasmon. The lowest zero that is sharp, or has little loss, is the plasmon at 12.31 eV.", "For light polarised across c, the ε₂ of the transitions between bands is already over 1 at 0.3 eV, the lowest energy that is looked at, so no onset is given. A clear window, in which it stays under 1 just above the plasmon, is looked for only where the plasmon lies under 5 eV.", "At 633 nm, by axis, ε is −6.3 + 20i across c and 0.70 + 18i along c. Depending on the polarisation, it reflects 60% across c and 51% along c, a contrast of 9 points.", "The absorption of a small sphere of it in water has no strong, clear peak between 0.5 and 5 eV, but rises to 69 μm² per μm³ by 5 eV. The sphere's plasmon needs ε₁ near −3.5 and a small ε₂.", "From 2.85 eV to 3.24 eV, ε₁ is negative for one polarisation and positive for another, and that is the widest of several such stretches. But to count as hyperbolic it has to be larger in size than ε₂ in both, and no such range is 0.05 eV wide. Within that stretch it comes nearest at 3.06 eV, where ε is 1.4 + 13i across c and −1.4 + 13i along c.", "The remaining notes are on the crystal's structure and ground state.", "The magnetic order is undecided, since the lowest states are too close to rank with confidence. DFT often gives a metal weak moments that the real one lacks, so this one's may not be real."]}, "run_times": {"this_property": ["r²SCAN single point with independent-particle optics (8 atoms, 968 k-points, 484-point k-mesh for the optics, 172 bands, k·p interpolation between the k-points, spin-polarised): 1.8 min on 16 vCPUs (AMD EPYC)."]}}